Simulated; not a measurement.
{"fragment": "TiHF", "formula": "TiHF", "face": "TiN(100)", "about": "Part of a network of reactions for the thermal atomic layer deposition of TiN on itself. The slab was cut from the crystal at rev-vdW-DF2's lattice (a = 4.230 Å), and is 6.4 Å thick, with its lowest 50% of atoms held and N and Ti outermost. In rev-vdW-DF2 it had the lowest surface energy of 6 endings with the film's own formula, of 6 low-index faces that aren't polar, each in its smallest cell. In rev-vdW-DF2's tests of this slab with Cl, CO and an adatom, a finer k-mesh than the energies' moved an energy of adsorption by up to 0.03 eV (1.4%), a wider cell (where the site was the same) by 0.010 eV (0.5%), and more held layers by 0.12 eV (6.2%), where the percentages are of those energies' mean size. Its low work function can bring the program's warning of density in the vacuum, but 7.5 Å more vacuum moved the energies of NH₃, NH₂ and Br by under 0.001 eV (0.1% of their binding). Vibrations are taken on a rigid slab, so by the reduced mass the stretch of a bond to one of its N, other than H's, can be a quarter or more too low.", "method": "Plane-wave PAW DFT. rev-vdW-DF2 made the structures and vibrations, from starts that learned potentials proposed, and r²SCAN+rVV10, optB88-vdW and RPBE are single points on those structures. optB88-vdW is close kin to rev-vdW-DF2, so their agreement shows little, and RPBE has no dispersion, so it binds large fragments too weakly. A star marks what is adsorbed. Each fragment is alone in its cell on a clean face, where a film that grows is crowded and rough. Energies are electronic, with no zero-point energy unless they say so. The slab is Ti48N48, with its lowest 48 atoms held, in a cell of 1.07 nm² by 22.5 Å, with a dipole correction. Its k-mesh is 2×2 shifted for structures and 3×3 for energies, which are extrapolated from a Gaussian smearing of 0.2 eV. Each energy had a search for lower electronic states. rev-vdW-DF2's also tested for a magnet, and the other methods have spin only where it found one. Free molecules and solids were relaxed in rev-vdW-DF2 too, in cells and meshes of their own, and each method has one cutoff for them and the slab. Atoms count as bonded within 1.22 times the sum of their covalent radii plus 0.1 Å, and hollows of different stacking aren't told apart. Wavenumbers are with the slab held still, so by the reduced mass the stretch of a bond to one of its atoms is too low, by up to about half where that atom is much the lighter.", "search": "The learned potential PET-MAD relaxed 40 starts, which were made by docking it at random sites. It then tried 16 changes to the lowest. Another learned potential relaxed 96 more starts. DFT relaxed 2 of the proposed structures.", "known_errors": ["Against 9 binding energies of H, O and small molecules on Ru, Rh and Ir, derived from measurements, the mean absolute error was 0.33 eV (29% of the mean size) in rev-vdW-DF2, 0.49 (43%) in r²SCAN+rVV10, 0.33 (29%) in optB88-vdW and 0.29 (25%) in RPBE. In rev-vdW-DF2, all of them were too strong. RPBE's error is mostly that of NH₃ and two alkanes, which it binds too weakly or not at all. In rev-vdW-DF2, 7 differences between them of over 0.2 eV (0.61 on average) were 25% off, and 100% had the right sign. So rev-vdW-DF2 missed our pass mark (0.2 eV and 25%, with differences under 50% off and 85% right in sign). Trends between faces are barely tested. No measured case had a halogen, a precursor or a large ligand, or was on Mo or a compound.", "In all 26 whole reactions that were checked against tabulated enthalpies (of metal halides, carbonyls and RuO₄), all four methods put the way from the gaseous precursor to the film too far uphill, by a mean 1.6 to 1.9 eV a molecule (47% to 57% of the mean size). Their spread doesn't show this error, and how it's shared among the steps is unknown.", "A random 75 early fragments were searched again, about three times as hard and from another seed. In rev-vdW-DF2 that found a state over 0.1 eV lower (3% of a mean formation energy) in 6 of them, by at most 0.8 eV. The larger ones among them had had about 50 to 65 starts on PET-MAD, where later ones have 112."], "first_starts_that_became_something_else_on_PET-MAD": {"TiF* + H*": 1}, "formation_energy_eV": {"reaction": "Ti(solid) + HF(g) → TiHF*", "rev-vdW-DF2": -1.61, "r²SCAN+rVV10": -1.89, "optB88-vdW": -1.82, "RPBE": -1.02, "range": "0.87 eV, 55% of their mean size (0.28 eV without RPBE)", "signs": "agree"}, "in_rev-vdW-DF2": {"bonded": "Ti to 1 N and 4 Ti; F to 1 Ti; H to 1 Ti", "bonds_to_the_slab_Å": {"Ti1–N(s)": [1.85], "Ti1–Ti(s)": [2.89, 2.89, 2.92, 2.92], "F2–Ti(s)": [2.21], "H3–Ti(s)": [1.97]}, "own_bonds_Å": {"Ti1–F2": 1.91, "Ti1–H3": 1.88}, "bader_charge_e": -0.17, "bader_charges_e": {"Ti1": 1.2, "F2": -0.76, "H3": -0.61}, "work_function_eV": {"clean": 3.17, "with_it": 3.42}, "d_band_centre_of_the_bonded_atoms_when_clean_eV": 0.79, "largest_move_of_a_slab_atom_Å": 0.14, "wavenumbers_cm-1": "87 144 145 211 352 525 560 971 1308", "poses_and_their_eV_above_it_on_the_structures_mesh": [["Ti to 1 N and 4 Ti; F to 1 Ti; H to 1 Ti", 0.0], ["Ti to 2 N and 2 Ti; H to 1 Ti", 0.35]], "structure_Å": "Ti1 0.00 0.00 1.82; F2 0.37 -1.85 2.13; H3 -0.37 1.84 1.90; Ti(s) 0.43 -2.16 -0.06; Ti(s) -0.43 2.17 -0.04; Ti(s) 2.17 0.44 -0.09; Ti(s) -2.17 -0.43 -0.09; N(s) 0.00 0.01 -0.04"}, "run_times": ["a search for a fragment's poses with the learned potential PET-MAD (99 atoms): 98 s on 16 vCPUs (Intel Xeon).", "relaxations with a learned potential, and not DFT (99 atoms): 11 s on one shared H100.", "rev-vdW-DF2 relaxation of a slab, 3 runs (96 to 99 atoms): 72 to 231 s each on 16 vCPUs (Intel Xeon).", "rev-vdW-DF2 single point on a slab, with a search for lower electronic states, 3 runs (96 to 99 atoms): 50 to 410 s each on 16 vCPUs (AMD EPYC, Intel Xeon).", "r²SCAN+rVV10 single point on a slab, with a search for lower electronic states, 2 runs (96 to 99 atoms): 131 to 156 s each on 16 vCPUs (AMD EPYC).", "optB88-vdW single point on a slab, with a search for lower electronic states, 2 runs (96 to 99 atoms): 65 to 105 s each on 16 vCPUs (AMD EPYC, Intel Xeon).", "RPBE single point on a slab, with a search for lower electronic states, 2 runs (96 to 99 atoms): 45 to 47 s each on 16 vCPUs (Intel Xeon).", "rev-vdW-DF2 force constants of an adsorbate by finite differences in the DFT code (99 atoms): 353 s on 16 vCPUs (Intel Xeon)."]}